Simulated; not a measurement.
{"formula": "IrAs2", "space_group": "P2_1/c", "property": "surface energy and band edges", "of": {"face": "(0 0 1)", "termination": "As, with As at 0.33 Å and Ir at 0.47 Å beneath it as cut"}, "method": {"name": "r²SCAN on a slab, with HSE06 for the band edges that are marked so", "program": "dft", "known_error": "In our tests on ten faces, ionisation energies were on average 0.4 eV off in HSE06 and 0.8 in r²SCAN, and up to 1.1 and 1.7 too low (MgO), and seven faces' affinities 0.3 and 0.4 eV off on average, and up to 0.9 and 1.2; the surface energy is untested."}, "notes": ["The band edges given are the crystal's own.", "The surface stress is rough: in our test on one face of a metal, it went from 0.8 to 1.9 N/m with the mesh and the thickness.", "The cut breaks 10.8 Ir–As (2.43 to 2.52 Å) and 2.7 Ir–Ir (2.96 Å) bonds per nm², for the two new faces together.", "The slab is bare and stoichiometric. A learned potential (PET-OMat) chose its cut and starting positions, from which r²SCAN relaxed it, with its middle held. A reconstruction may have been missed.", "The values leave out spin–orbit coupling."], "caution": "Some of these results are doubtful; see the notes after them.", "structure": {"cell": {"a": 6.09, "b": 6.097, "c": 6.189, "beta": 112.89}, "sites": [["Ir", "4e", 0.2275, 0.0004, 0.2085], ["As", "4e", 0.1616, 0.1291, 0.8161], ["As", "4e", 0.3456, 0.6256, 0.1265]], "relaxed_in": "r²SCAN", "starting_structure": "a measured one from the Crystallography Open Database", "slab": {"atoms": 36, "thickness_A": 17.1, "surface_cell": {"a": 6.09, "b": 6.1, "gamma": 90.0}}}, "values": {"surface_energy_J_per_m2": 1.33, "ionisation_energy_eV": 5.28, "electron_affinity_eV": 4.37, "ionisation_energy_hse06_eV": 5.41, "electron_affinity_hse06_eV": 4.1, "work_function_eV": 4.85, "gap_at_face_eV": 0.0, "tensile_surface_stress_averaged_over_directions_N_per_m": -0.7, "outer_atoms_move_out_from_slab_middle_A": {"As": -0.27}}, "ground_state": {"method": "r²SCAN", "program": "dft", "energy_above_hull_meV_per_atom": 0, "magnetic_order": "none"}, "notes_on_the_results": {"notes": ["The face has states of its own at the Fermi level. Moments or a larger reconstruction could open a gap and lower the energy.", "The band edges in HSE06 rest on its gap for the crystal, of 1.31 eV. In our tests on eight semiconductors of Ru or Ir, HSE06's gaps were 0.3 eV wider than measured on average, and r²SCAN's were the nearer in six.", "HSE06 was run on a mesh that is coarse for a slab with no gap, so its band edges are less sure.", "The remaining notes are on the crystal's structure and ground state.", "At its size, the gap in r²SCAN is typically 20 to 40% too narrow, by our tests, and can be under half the real one."]}, "run_times": {"this_property": ["The learned potential PET-OMat, first guess at the structure, which DFT may not use (12 atoms): 9 s on 4 vCPUs (AMD EPYC).", "The learned potential PET-OMat, screening and relaxations of candidate slabs, 3 runs (at most 128 atoms): from 33 s (1 face) to 5.2 min (14 faces) on 16 vCPUs, summing to 6.5 min.", "r²SCAN relaxation in a fixed cell, 2 runs (24 atoms, 16 k-points, cell with vacuum, 6 steps): 48 to 65 s each on 4 vCPUs.", "r²SCAN relaxation in a fixed cell (24 atoms, 36 k-points, cell with vacuum, 4 steps): 2.7 min on 16 vCPUs (Intel Xeon).", "r²SCAN single point, 4 runs: from 11 s (12 atoms, 150 k-points) to 64 s (12 atoms, 972 k-points) on 4 vCPUs (Intel Xeon), summing to 2.3 min.", "r²SCAN single point (24 atoms, 81 k-points, cell with vacuum): 4 s on one H100 GPU.", "r²SCAN relaxation in a fixed cell, 3 runs (36 atoms, cell with vacuum): from 24 s (16 k-points, 6 steps) to 93 s (36 k-points, 4 steps) on 16 vCPUs, summing to 3.0 min.", "r²SCAN relaxation in a fixed cell (24 atoms, 16 k-points, cell with vacuum, 6 steps): 6.3 min on 4 vCPUs (AMD EPYC 7571).", "r²SCAN single point, 5 runs (cell with vacuum): from 13 s (24 atoms, 16 k-points) to 3.3 min (36 atoms, 81 k-points) on 16 vCPUs (Intel Xeon), summing to 5.0 min.", "r²SCAN single point, 2 runs (24 atoms, 9 k-points, cell with vacuum): 12 to 15 s each on 4 vCPUs (AMD EPYC).", "r²SCAN single point with band energies, 2 runs (36 atoms, 25 k-points, cell with vacuum): 22 s (bands at 16 k-points) and 73 s (bands at 20 k-points) on 16 vCPUs.", "r²SCAN single point with band energies, 2 runs (12 atoms, bands at 1 k-point): 8 s (72 k-points) and 9 s (96 k-points) on 4 vCPUs (AMD EPYC).", "HSE06 single point with band energies (12 atoms, 72 k-points, bands at 5 k-points): 48 s on 16 vCPUs (AMD EPYC).", "HSE06 single point, 3 runs (24 atoms, cell with vacuum): from 75 s (9 k-points) to 2.3 min (16 k-points) on 16 vCPUs (Intel Xeon), summing to 4.9 min.", "Together these used 7.3 vCPU-hours and 4 s of an H100.", "These runs were for 3 cuts of its faces together."]}}